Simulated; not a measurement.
{"formula": "HoFeO3", "space_group": "Pnma", "property": "magnetic ordering temperature, exchange couplings and magnons", "method": {"name": "r²SCAN linear response, with a classical Monte Carlo", "program": "Our DFT code and UppASD 6.0.2", "known_error": "On insulators it came within a fifth of the measured ordering temperature for 10 of 16 in our first test, but within a quarter for only 3 of 11 in a second, where it gave 0.5 to 5 times the measured one."}, "notes": ["The spins are turned slightly, with all the electrons free to relax, and the energy is mapped on E = −Σ J e·e over pairs of unit vectors, so a positive J favours parallel spins.", "The magnons are from linear spin-wave theory without anisotropy.", "The response is on a k-mesh of 96 points, with 212 empty bands and a smearing of 0.05 eV.", "The response leaves out the U with which the crystal was relaxed.", "The Curie–Weiss temperature is much rougher than an ordering temperature, and can have the wrong sign where couplings compete.", "A coupling's neighbours are the number of such pairs that an atom of its first site has, on average.", "With the same couplings, quantum spins S would have mean-field and Curie–Weiss temperatures (S + 1)/S times as large as these classical ones.", "For Cr, Mn, Fe and Ni, r²SCAN's couplings are about 1.1 to 1.7 times too strong (judging by Alaei et al., arXiv:2504.15764). Classical spins order too low, which partly hides that in the temperature.", "The remaining notes are on the crystal's structure and ground state.", "Ho is calculated as trivalent, with its 4f electrons held in the core, so their moment and levels are left out. Its PAW file is pslibrary's, regenerated with an added f projector that was set by agreement with VASP.", "In our tests on oxides, the gap in r²SCAN with a U missed measured ones by 0.5 eV on average, and was about as often too wide as too narrow.", "r²SCAN+U can choose the wrong magnetic order, or give one to a crystal that really has none."], "structure": {"cell": {"a": 5.587, "b": 7.601, "c": 5.25}, "sites": [["Ho", "4c", 0.0707, 0.25, 0.4795], ["Fe", "4a", 0, 0, 0], ["O", "4c", 0.4574, 0.25, 0.6166], ["O", "8d", 0.1948, 0.5597, 0.6917]], "relaxed_in": "r²SCAN+U (U = 2.5 eV on Fe)", "starting_structure": "a measured one from the Crystallography Open Database"}, "values": {"neel_temperature_without_4f_moments_K": 612, "mean_field_temperature_without_4f_moments_K": 832, "curie_weiss_temperature_without_4f_moments_K": -778, "model_keeps_the_order": true, "magnon_bandwidth_meV": 96, "fastest_magnon_speed_km_per_s": 33, "mean_spins_with_what_they_induce_μB": {"Fe": 4.73}, "chief_couplings": [{"pair": "Fe–Fe", "distance_Å": 3.8, "neighbours": 2, "spins": "opposed", "J_meV": -31.4}, {"pair": "Fe–Fe", "distance_Å": 3.83, "neighbours": 4, "spins": "opposed", "J_meV": -35.8}, {"pair": "Fe–Fe", "distance_Å": 7.67, "neighbours": 4, "spins": "parallel", "J_meV": 1.3}]}, "measured": ["The measured magnetic order of its Fe atoms is antiferromagnetic, in a G-type pattern, at 2.5 K, by neutron diffraction, on a single crystal (Chatterji et al., arXiv:1604.08349, 2016).", "The measured Néel temperature of its Fe atoms is about 647 K, from the magnetisation, on a single crystal (Ovsianikov et al., arXiv:2109.06720, 2021).", "A real order can be non-collinear, or repeat over a longer distance than any of the few arrangements that are calculated."], "ground_state": {"method": "r²SCAN+U", "program": "our DFT code", "energy_above_hull_meV_per_atom": 0, "magnetic_order_without_4f_moments": "antiferromagnetic"}, "notes_on_the_results": {"notes": ["In this calculation it is an insulator. The 4f spins of Ho are left out, since those electrons are held in the core. So these results are for the other spins alone. In the real crystal the 4f spins couple to those, which can change the order, its temperature and its magnons, most where the other spins' own couplings are weak.", "All of one atom's couplings add up to: Fe +215 meV. In such a sum each counts as positive where it favours this order. The model fades them out between 7 and 14 Å, and each sum is of the faded ones, though the chief couplings are given whole. In the model, parallel spins lie 208 meV per spin above this order, with the structure held.", "In the model this order is stable against every small turn, so no spiral, canting or other order lies lower."]}, "run_times": {"this_property": ["Our DFT code, r²SCAN single point (20 atoms, 72 k-points, spin-polarised, light settings): 10 s on 16 vCPUs (AMD EPYC).", "Our DFT code, r²SCAN single point with exchange couplings (20 atoms, 96 k-points, spin-polarised): 5.9 min on 16 vCPUs (AMD EPYC).", "UppASD, classical Heisenberg Monte Carlo temperature scan with the model's ground state and spin waves (4 spins and 412 couplings per cell, supercells of some thousands of spins): 21 s on 16 vCPUs (Intel Xeon).", "Together these used 1.7 vCPU-hours."]}}